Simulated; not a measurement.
{"formula": "AlAs", "space_group": "F-43m", "property": "a dopant's or impurity's charge states, levels and formation energy", "of": {"defect": "Ti on Al's site"}, "series": ["Guests on Al's site in AlAs (F-43m)", "Ti on Al's site in different crystals"], "results": {"r²SCAN": {"method": {"name": "r²SCAN supercell at one k-point, searched from several starting structures in PBEsol, corrected for its size, and set against HSE06's band edges, with the energies of the states that are stable or nearly so from a larger supercell of 128 atoms", "program": "VASP 6.6.1 for the supercells and the alignment of the band edges, and our DFT code for the host's permittivities, gap in HSE06 and competing phases, with our own scripts for the search, the relaxations and the size correction", "known_error": "As it's run here, against 45 measured levels of 3d metals on a site (19 in Si or Ge), this method was 0.21 eV off on average, or 17% of the gap (101% at worst), and mostly too high, where guessing mid-gap is 24% off. Any that it didn't find in the gap (8) count as at its edge. That missed our pass mark, since it often mistook the change from one guest to another. As it's run here, 30 levels of 3d metals were 0.19 eV from measured ones on average, or 22% of their mean depth, and mostly too high. Any that it didn't find in the gap (1) count as at its edge. The tests of the method as it's run here weren't blind: the calculation, and our rules for which values count, were refined after results on those cases had been seen, though nothing was fitted to them. With earlier builds and no larger supercell, a blind test passed our mark on 28 levels of Ti to Cu, nearly all in tetrahedral semiconductors, whose depths were 0.18 eV from measured ones on average (21% of the mean depth), though both in gaps of over 3.5 eV were 0.8 eV too high. Formation energies were checked only for 8 interstitial 3d metals in Si, and were 0.43 eV (16%) from measured ones on average, and mostly too low.", "formation_energies": "They are VASP's, all lowered by 0.04 eV, which is our DFT code's difference from it on single points at a charge of 0, each with its own elements. That is because VASP's PAW files here are lighter."}, "values": {"host_band_gap_in_HSE06_eV": 2.09, "stable_charges": [1, 0, -1], "transition_levels": [{"charges": "+1/0", "above_valence_band_eV": 1.01, "below_conduction_band_eV": 1.08}, {"charges": "0/-1", "above_valence_band_eV": 1.81, "below_conduction_band_eV": 0.28}], "formation_energy_with_fermi_level_at_valence_band_top_eV": {"+1": 0.68, "0": 1.69, "-1": 3.5}, "formation_energy_with_fermi_level_in_mid_gap_eV": 1.69, "growth_for_these_energies": {"favours_the_defect": "most", "chemical_potentials_from_elements_at_0_K_eV": {"Ti": -2.13, "Al": -1.25}, "in_equilibrium_with": ["solid TiAs from the Materials Project"]}, "unpaired_electrons": {"+1": 0, "0": 1, "-1": 2}, "capture_of_a_carrier": {"charge_before": 1, "captures": "electron", "zero_phonon_line_eV": 1.08, "relaxation_energy_eV": 0.16, "mean_phonon_energy_meV": 41, "huang_rhys_factor": 3.8, "classical_barrier_to_nonradiative_capture_eV": 1.37, "emission_peak_if_radiative_eV": 0.92, "emission_width_at_300_K_eV": 0.23}}, "bader_charges": {"method": "Bader's partition of r²SCAN's density in our DFT code, on VASP's structures and spins, in units of e. They are usually much smaller than formal charges.", "by_the_cell's_charge": {"+1": {"guest": 1.57, "atom_that_it_replaces": 2.11, "nearest_neighbours": [{"element": "As", "count": 4, "mean_charge": -1.83, "in_the_perfect_crystal": -2.11}]}, "0": {"guest": 1.47, "atom_that_it_replaces": 2.11, "nearest_neighbours": [{"element": "As", "count": 4, "mean_charge": -1.95, "in_the_perfect_crystal": -2.11}]}, "−1": {"guest": 1.27, "atom_that_it_replaces": 2.11, "nearest_neighbours": [{"element": "As", "count": 4, "mean_charge": -2.04, "in_the_perfect_crystal": -2.11}]}}}, "second_code": {"method": "Our DFT code repeated the stable states in r²SCAN as single points on VASP's structures and spins, with its own PAW files and its own energies of the elements. It then searched each for a lower electronic state, with the spin free and the atoms held. The structures, the band edges, any change in a larger supercell and any hydrogen-like estimate are taken from the first calculation, so those aren't checked.", "levels_above_valence_band": {"(+1/0)": {"VASP_eV": 1.01, "dft_eV": 0.97, "difference_as_percent_of_the_gap": -1.6}, "(0/−1)": {"VASP_eV": 1.81, "dft_eV": 1.81, "difference_as_percent_of_the_gap": 0.0}}, "formation_energy_from_the_elements_in_mid_gap": {"VASP_eV": 0.85, "dft_eV": 0.81, "difference_as_percent": -5.2}, "search_by_charge": {"+1": "It found no state more than 0.05 eV lower.", "0": "It found no state more than 0.05 eV lower.", "−1": "It found no state more than 0.05 eV lower."}}, "g0w0": {"method": "Our DFT code ran G₀W₀ from r²SCAN, without spin–orbit coupling, on the host's own cell, with a k-mesh of 4×4×4, and on the defect's closed shells, with the supercell's 54 sites and one k-point. A closed shell's quasiparticle gives the level with the atoms held, and our own code corrects that for the cell's size, taking its charge as a point. VASP's energy of the relaxation that follows is added where an electron leaves, and subtracted where one arrives. A level that takes several electrons at once is the mean of its steps. These levels weren't converged in the cell's size or checked against measurements, and a d or f level can depend strongly on the functional from which G₀W₀ starts.", "host's_gap_eV": 2.4, "levels": {"(+1/0)": {"r²SCAN's_level_as_percent_of_HSE06's_gap": 48, "G₀W₀'s_level_above_its_valence_band_eV": 1.21, "as_percent_of_its_gap": 51, "steps": [{"from_charge": 1, "to_charge": 0, "G₀W₀'s_level_with_the_atoms_held_eV": 1.38, "r²SCAN's_relaxation_energy_eV": 0.16, "change_in_a_larger_supercell_eV": -0.01}]}}}}, "HSE06": {"method": {"name": "HSE06 supercell at one k-point, with the atoms relaxed from where r²SCAN left them after a search in PBEsol, and corrected for its size, with r²SCAN's changes of energy in a larger supercell of 128 atoms", "program": "Our DFT code, after the semilocal runs in VASP 6.6.1, with our own scripts for the search, the relaxations and the size correction", "known_error": "As it's run here, against 45 measured levels of 3d metals on a site (19 in Si or Ge), this method was 0.18 eV off on average, or 16% of the gap (101% at worst), where guessing mid-gap is 24% off. Any that it didn't find in the gap (7) count as at its edge. That missed our pass mark, since it often mistook the change from one guest to another. As it's run here, 30 levels of 3d metals were 0.18 eV from measured ones on average, or 21% of their mean depth. Any that it didn't find in the gap (5) count as at its edge. The tests of the method as it's run here weren't blind: the calculation, and our rules for which values count, were refined after results on those cases had been seen, though nothing was fitted to them."}, "values": {"host_band_gap_eV": 2.09, "stable_charges": [1, 0, -1], "transition_levels": [{"charges": "+1/0", "above_valence_band_eV": 0.65, "below_conduction_band_eV": 1.44}, {"charges": "0/-1", "above_valence_band_eV": 1.72, "below_conduction_band_eV": 0.37}], "capture_of_a_carrier": {"charge_before": 1, "captures": "electron", "zero_phonon_line_eV": 1.44, "relaxation_energy_eV": 0.18, "mean_phonon_energy_meV": 38, "huang_rhys_factor": 4.8, "classical_barrier_to_nonradiative_capture_eV": 2.15, "emission_peak_if_radiative_eV": 1.26, "emission_width_at_300_K_eV": 0.25}}}, "DD-RSH-CAM": {"method": {"name": "DD-RSH-CAM supercell at one k-point, with the atoms relaxed from where r²SCAN left them after a search in PBEsol, and corrected for its size, with r²SCAN's changes of energy in a larger supercell of 128 atoms", "program": "Our DFT code, after the semilocal runs in VASP 6.6.1, with our own scripts for the search, the relaxations and the size correction", "known_error": "As it's run here, against 42 measured levels of 3d metals on a site (19 in Si or Ge), this method was 0.23 eV off on average, or 19% of the gap (89% at worst), where guessing mid-gap is 24% off. Any that it didn't find in the gap (7) count as at its edge. That missed our pass mark, since it often mistook the change from one guest to another. It gave no value for 3 more. As it's run here, 27 levels of 3d metals were 0.44 eV from measured ones on average, or 51% of their mean depth. We count that as a miss. Any that it didn't find in the gap (7) count as at its edge. It gave no value for 3 more, which may be the harder ones. The tests of the method as it's run here weren't blind: the calculation, and our rules for which values count, were refined after results on those cases had been seen, though nothing was fitted to them."}, "values": {"host_band_gap_eV": 2.23, "stable_charges": [1, 0, -1], "transition_levels": [{"charges": "+1/0", "above_valence_band_eV": 0.49, "below_conduction_band_eV": 1.75}, {"charges": "0/-1", "above_valence_band_eV": 1.7, "below_conduction_band_eV": 0.53}]}}}, "formation_energy_from_the_elements_in_mid_gap": {"about": "The guest comes from its element at 0 K, and any atom that it replaces returns to its own, so no compound limits their chemical potentials. The Fermi level is in the middle of HSE06's gap, and each method has its own lowest charge there. The elements have r²SCAN's structures and magnetic orders in each method, but for weak moments and moves worth under 0.05 eV, and any change that r²SCAN found in a larger supercell is added in each. Unless it's noted otherwise, the r²SCAN and rev-vdW-DF2 values are VASP's, shifted by our DFT code's difference from it on single points in r²SCAN. The HSE06 value comes from the same code and supercells as its levels, with no dispersion forces. The rev-vdW-DF2 value comes from single points in VASP on r²SCAN's structures and spins, at each charge within 0.5 eV of the lowest in r²SCAN. HSE06's and rev-vdW-DF2's formation energies haven't been checked against measurements. The charge in mid-gap is 0 in r²SCAN, 0 in HSE06, +1 in rev-vdW-DF2. HSE06's value rests on elemental Ti, and a hybrid is poorly suited to a metal with partly filled d bands.", "r²SCAN": {"program": "VASP, shifted towards our DFT code", "charge": 0, "energy_eV": 0.81}, "HSE06": {"program": "our DFT code", "charge": 0, "energy_eV": 0.62, "by_charge_with_fermi_level_at_valence_band_top_eV": {"+1": -0.03, "0": 0.62, "−1": 2.34}}, "rev-vdW-DF2": {"program": "VASP, shifted towards our DFT code", "charge": 1, "energy_eV": 1.0}, "agreement": {"on_the_sign": "they agree", "spread_eV": 0.38, "spread_as_percent_of_the_mean_size": 47}}, "explaining_quantities": {"about": "These are for the first supercell, and the charges that came out stable, except those whose energy is only an estimate. Each functional relaxes from the last one's structure, and stops once it's predicted to gain under 8 meV more (16 in r²SCAN, after its first step), so distances may be a few hundredths of an Å off its own minimum, or still the last one's. One k-point can split bonds that should be equal, by as much as 6% for a soft centre in a narrow gap, and so a splitting of that size doesn't show a real distortion. A guest's move off its site may be false too. Orbitals are Kohn–Sham ones at the supercell's one k-point, which misses the band edges, and count from that functional's own valence-band top with no correction for the cell's charge, so they aren't transition levels. The nearest atoms needn't all be bonded.", "host_band_edges_on_r²SCAN's_structure_with_the_mean_potentials_aligned": {"r²SCAN": {"valence_band_top_eV": 0.0, "conduction_band_bottom_eV": 1.81}, "HSE06": {"valence_band_top_eV": -0.24, "conduction_band_bottom_eV": 1.85}}, "host_static_permittivity_in_r²SCAN_principal_values": [10.2, 10.2, 10.2], "r²SCAN": {"moments_and_shares": "within VASP's atomic spheres", "nearest_atoms_of_the_replaced_atom_Å": {"As": [2.46, 2.46, 2.46, 2.46]}, "by_charge": {"+1": {"nearest_atoms_Å": {"As": [2.48, 2.48, 2.49, 2.49]}, "guest_off_its_site_Å": 0.07, "largest_move_of_a_host_atom_Å": 0.06, "the_cell's_moment_μB": 0, "highest_filled_orbital": {"eV": -0.19, "percent_on_the_guest": 4}, "lowest_empty_orbital": {"eV": 1.12, "percent_on_the_guest": 88}}, "0": {"nearest_atoms_Å": {"As": [2.51, 2.51, 2.53, 2.53]}, "guest_off_its_site_Å": 0.07, "largest_move_of_a_host_atom_Å": 0.1, "the_cell's_moment_μB": 1, "moment_on_the_guest_μB": 0.9, "highest_filled_orbital": {"eV": 0.87, "percent_on_the_guest": 88}, "lowest_empty_orbital": {"eV": 1.46, "percent_on_the_guest": 88}}, "-1": {"nearest_atoms_Å": {"As": [2.53, 2.53, 2.55, 2.56]}, "guest_off_its_site_Å": 0.02, "largest_move_of_a_host_atom_Å": 0.09, "the_cell's_moment_μB": 2, "moment_on_the_guest_μB": 1.48, "highest_filled_orbital": {"eV": 1.61, "percent_on_the_guest": 89}, "lowest_empty_orbital": {"eV": 2.32, "percent_on_the_guest": 38}}}}, "HSE06": {"moments_and_shares": "Hirshfeld's and Voronoi's, in our DFT code", "nearest_atoms_of_the_replaced_atom_Å": {"As": [2.46, 2.46, 2.46, 2.46]}, "by_charge": {"+1": {"nearest_atoms_Å": {"As": [2.47, 2.47, 2.47, 2.47]}, "guest_off_its_site_Å": 0.08, "largest_move_of_a_host_atom_Å": 0.05, "the_cell's_moment_μB": 0, "highest_filled_orbital": {"eV": -0.25, "percent_on_the_guest": 2}, "lowest_empty_orbital": {"eV": 1.73, "percent_on_the_guest": 68}}, "0": {"no_atom_moved_in_this_functional": true, "nearest_atoms_Å": {"As": [2.51, 2.51, 2.53, 2.53]}, "guest_off_its_site_Å": 0.07, "largest_move_of_a_host_atom_Å": 0.1, "the_cell's_moment_μB": 1, "moment_on_the_guest_μB": 0.94, "highest_filled_orbital": {"eV": 0.02, "percent_on_the_guest": 62}, "lowest_empty_orbital": {"eV": 2.22, "percent_on_the_guest": 64}}, "-1": {"nearest_atoms_Å": {"As": [2.53, 2.53, 2.55, 2.56]}, "guest_off_its_site_Å": 0.01, "largest_move_of_a_host_atom_Å": 0.09, "the_cell's_moment_μB": 2, "moment_on_the_guest_μB": 1.63, "highest_filled_orbital": {"eV": 1.1, "percent_on_the_guest": 73}, "lowest_empty_orbital": {"eV": 2.66, "percent_on_the_guest": 8}}}}, "DD-RSH-CAM": {"moments_and_shares": "Hirshfeld's and Voronoi's, in our DFT code", "nearest_atoms_of_the_replaced_atom_Å": {"As": [2.46, 2.46, 2.46, 2.46]}, "by_charge": {"+1": {"nearest_atoms_Å": {"As": [2.46, 2.46, 2.47, 2.47]}, "guest_off_its_site_Å": 0.08, "largest_move_of_a_host_atom_Å": 0.05, "the_cell's_moment_μB": 0, "highest_filled_orbital": {"eV": -0.26, "percent_on_the_guest": 2}, "lowest_empty_orbital": {"eV": 2.09, "percent_on_the_guest": 61}}, "0": {"no_atom_moved_in_this_functional": true, "nearest_atoms_Å": {"As": [2.51, 2.51, 2.53, 2.53]}, "guest_off_its_site_Å": 0.07, "largest_move_of_a_host_atom_Å": 0.1, "the_cell's_moment_μB": 1, "moment_on_the_guest_μB": 0.96, "highest_filled_orbital": {"eV": -0.19, "percent_on_the_guest": 2}, "lowest_empty_orbital": {"eV": 2.53, "percent_on_the_guest": 47}}, "-1": {"nearest_atoms_Å": {"As": [2.55, 2.55, 2.57, 2.58]}, "guest_off_its_site_Å": 0.01, "largest_move_of_a_host_atom_Å": 0.11, "the_cell's_moment_μB": 2, "moment_on_the_guest_μB": 1.69, "highest_filled_orbital": {"eV": 0.56, "percent_on_the_guest": 72}, "lowest_empty_orbital": {"eV": 2.81, "percent_on_the_guest": 4}}}}}, "structure": {"host": {"relaxed_in": "r²SCAN", "relaxed_by": "our DFT code", "cell": {"a": 5.679}, "sites": [["Al", "4a", 0, 0, 0], ["As", "4c", 0.25, 0.25, 0.25]], "starting_structure": "a measured one from the Crystallography Open Database"}, "defect_in_r²SCAN": {"supercell_vectors_Å": [[-8.518, 0.0, 8.518], [0.0, 8.518, 8.518], [-8.518, 8.518, 0.0]], "the_16_nearest_atoms_from_the_guest_by_charge_Å": {"+1": [["As", -1.47, -1.39, 1.45], ["As", 1.45, -1.38, -1.47], ["As", 1.41, 1.5, 1.4], ["As", -1.41, 1.49, -1.41], ["Al", 0.01, -2.8, 2.86], ["Al", 2.87, -2.8, 0.02], ["Al", -0.03, -2.8, -2.88], ["Al", -2.88, -2.8, -0.04], ["Al", 2.85, 0.05, 2.85], ["Al", -2.86, 0.05, -2.86], ["Al", -2.87, 0.1, 2.86], ["Al", 2.86, 0.1, -2.87], ["Al", -0.04, 2.92, 2.84], ["Al", 2.84, 2.92, -0.04], ["Al", -2.85, 2.92, 0.03], ["Al", 0.02, 2.92, -2.86]], "0": [["As", 1.49, -1.4, -1.46], ["As", -1.5, -1.4, 1.45], ["As", 1.44, 1.51, 1.43], ["As", -1.45, 1.5, -1.43], ["Al", -0.01, -2.78, 2.84], ["Al", 0.0, -2.78, -2.85], ["Al", 2.87, -2.8, 0.0], ["Al", -2.88, -2.8, -0.01], ["Al", 2.85, 0.07, 2.84], ["Al", -2.85, 0.07, -2.85], ["Al", 2.86, 0.08, -2.86], ["Al", -2.86, 0.08, 2.86], ["Al", 0.0, 2.91, 2.84], ["Al", -0.01, 2.9, -2.84], ["Al", 2.84, 2.92, -0.01], ["Al", -2.84, 2.91, 0.0]], "-1": [["As", 1.46, -1.45, -1.46], ["As", -1.47, -1.46, 1.46], ["As", 1.46, 1.5, 1.46], ["As", -1.46, 1.5, -1.47], ["Al", -0.02, -2.83, 2.84], ["Al", 2.84, -2.83, -0.02], ["Al", 2.84, 0.04, 2.83], ["Al", 0.02, -2.83, -2.84], ["Al", -2.84, -2.83, 0.01], ["Al", -2.84, 0.04, -2.84], ["Al", -2.84, -0.01, 2.84], ["Al", 2.84, -0.01, -2.84], ["Al", 2.84, 2.86, 0.02], ["Al", -2.84, 2.86, -0.02], ["Al", 0.02, 2.87, 2.84], ["Al", -0.02, 2.86, -2.84]]}}}, "notes": {"on all the methods": ["Charges from +1 to −3 were calculated, in a supercell of 54 atoms whose images lie 12.0 Å apart. There, at one mean-value k-point, away from Γ, VASP relaxed 30 defect structures with PBEsol, and then, with r²SCAN, the best at each charge that the defect held. A relaxation stops, often at its first step in the second functional, once it is predicted to gain under 4 meV more in the first or 8 meV in the second (16 after its first step), and that gain is counted. One that runs out of steps may have up to 50 meV left. The size correction (after Kumagai and Oba) uses a static permittivity of 10.3. Of the structures in PBEsol, 12 began from random distortions, at charges of +1, 0 and −1. Where PBEsol left other forms near the best there, the lowest few were relaxed in r²SCAN too. That stage found no clearly lower state that is counted.", "Only the nearest neighbours are listed, so longer bonds may be left out.", "Every value leaves out spin–orbit coupling, which in r²SCAN narrows the host's gap by 0.09 eV (5%).", "The host was relaxed with its symmetry kept. On a coarser k-mesh that both codes took, VASP's gap with the supercell's PAW files differs from our DFT code's in HSE06 by +0.011 eV (+0.5%), and in DD-RSH-CAM by +0.055 eV (+2.5%). The conduction-band bottom is set by our DFT code's gap, so depths below it from VASP's cells would change by as much against VASP's own.", "DD-RSH-CAM's share of exact exchange comes from the electronic permittivity in r²SCAN, and wasn't made self-consistent. Fitted to the screening in the random-phase approximation on r²SCAN's bands, its inverse range is 1.19 Å⁻¹.", "The search can still miss a lower structure. In 91 settled defects of a random sample, twelve further random starting structures at each charge that they held lowered the least energy at some Fermi level by over 0.1 eV in 11, in r²SCAN's first supercell. The median of those falls was 0.4 eV (17% of the gap), and the largest 1.9 eV. Counting unstable charges too, 27 of 424 states fell by over 0.1 eV. This record's values include no such further random structures.", "To scale any error here, 0.1 eV is 4.8% of this crystal's gap in HSE06. The tests and other runs of ours that the methods' notes cite mostly used earlier builds of the programs."], "on r²SCAN": ["Aligned by the mean electrostatic potential, HSE06's valence-band top lies 0.24 eV below r²SCAN's, and its conduction-band bottom 0.05 eV above r²SCAN's, whose gap is 1.81 eV with the supercell's settings. Unless it is said below, a deep level stays put while those edges move, so its depth changes by that edge's shift.", "With r²SCAN, VASP also relaxed the states that are stable or nearly so in a larger supercell, of 128 atoms whose images lie 16.1 Å apart, and corrected them likewise. That changed their energies by +0.01 eV at +1, +0.01 eV at 0 and −0.03 eV at −1. The results include those changes, while the structures and the relaxation that follows a capture are the first cell's. Any other charge takes the change of the nearest one that was repeated. Counting from the valence-band top, the first cell alone gave (+1/0) at 1.01 eV; (0/−1) at 1.85 eV.", "At a charge of +1, it has 4 As at 2.49 Å, where Al had 4 As at 2.46 Å. At a charge of 0, with one unpaired electron and 88% of the atoms' spin on one Ti, it has 4 As at 2.52 Å, where Al had 4 As at 2.46 Å. At a charge of −1, with two unpaired electrons and 90% of the atoms' spin on one Ti, it has 4 As at 2.54 Å, where Al had 4 As at 2.46 Å.", "At a charge of +1 the defect can capture an electron from the conduction-band bottom, which frees 1.08 eV. The atoms then move, by 1.0 amu^½ Å in mass-weighted distance, and give 0.16 eV to phonons, so the emission peaks at 0.92 eV. Of that relaxation, 0.04 eV is the correction for the cell's size, mostly for the ions' polarisation beyond it. The motion and its forces are only those within the cell. By the forces that set off that motion, the phonons' mean energy is 41 meV, and so the Huang–Rhys factor is 3.8. That makes the band 0.19 eV wide at half its height in the cold, and 0.23 eV at 300 K. The two states' parabolas cross 1.4 eV up, which is the classical barrier to capture without light. Any error in HSE06's gap passes into these energies. Stiff modes rule the phonons' mean energy, so the Huang–Rhys factor is a lower bound. This isn't the light of a transition within Ti's own d or f shells, which wasn't calculated. In our tests of an earlier version of this method in GaN, emission peaks were 0.15 to 0.9 eV too low, or 4 to 26% of its gap.", "Where Ti has a partly filled d or f shell, its levels are less sure, since r²SCAN misplaces such a shell.", "No formation energy is given at a charge of −3, where the spin that lay lowest in PBEsol had some of its charge in a band, so that the one that was kept may be an excited state.", "The chemical potentials rest on energies at 0 K in r²SCAN, by our DFT code, of the elements, the host and any competing phases, each relaxed within its symmetry and searched for lower magnetic states in small cells. Those phases were picked from lists of known and predicted crystals by earlier calculations and learned potentials' estimates, so one may have been missed. Unmeasured cells that seem to be only the host with a little of the guest weren't counted.", "The formation energy depends only on the difference between the two chemical potentials, and other pairs may give the same."], "on HSE06": ["Our DFT code then relaxed the perfect cell and five of the defect's structures in HSE06, on the same lattice. The perfect cell's atoms hardly moved. The valence-band top is the perfect cell's highest level, moved by HSE06's step from its k-point to the true top, and the gap of 2.1 eV is HSE06's by our DFT code.", "At each structure's end our DFT code searched for a lower electronic state, with the net spin free. The atoms were held in that search, so it can miss a state that is lower only once they have moved. At a charge of −3 it found a state 0.81 eV lower, with a net moment of 2.0 μB, which isn't counted, since a carrier is in a band or a wide orbital there, which gains too much by exchange with itself in so small a cell.", "With r²SCAN, VASP also relaxed the states that are stable or nearly so in a larger supercell, of 128 atoms whose images lie 16.1 Å apart, and corrected them likewise. That changed their energies by +0.01 eV at +1, +0.01 eV at 0 and −0.03 eV at −1. HSE06 wasn't run in that cell, and its energies at those charges are given the same changes. Any other charge takes the change of the nearest one that was repeated.", "As the Fermi level rises through the gap, the defect's charge goes from +1 to 0, then −1. (+1/0) lies 0.65 eV above the valence-band top and 1.44 eV below the conduction-band bottom. (0/−1) lies 1.72 eV above the valence-band top and 0.37 eV below the conduction-band bottom.", "Counting from the valence-band top, the study from r²SCAN's energies, in the same gap, has (+1/0) at 1.01 eV; (0/−1) at 1.81 eV.", "At a charge of +1, it has 4 As at 2.47 Å, where Al had 4 As at 2.46 Å. At a charge of 0, with one unpaired electron and 91% of the atoms' spin on one Ti, it has 4 As at 2.52 Å, where Al had 4 As at 2.46 Å. At a charge of −1, with two unpaired electrons and 81% of the atoms' spin on one Ti, it has 4 As at 2.54 Å, where Al had 4 As at 2.46 Å.", "The defect's own relaxation in HSE06 gained 0.00 eV at +1, 0.00 eV at 0, 0.01 eV at −1 and 0.08 eV at −3.", "At a charge of +1 the defect can capture an electron from the conduction-band bottom, which frees 1.44 eV. The atoms then move, by 1.2 amu^½ Å in mass-weighted distance, and give 0.18 eV to phonons, so the emission peaks at 1.26 eV. Of that relaxation, 0.04 eV is the correction for the cell's size, mostly for the ions' polarisation beyond it. The motion and its forces are only those within the cell. By the forces that set off that motion, the phonons' mean energy is 38 meV, and so the Huang–Rhys factor is 4.8. That makes the band 0.20 eV wide at half its height in the cold, and 0.25 eV at 300 K. The two states' parabolas cross 2.2 eV up, which is the classical barrier to capture without light. Any error in HSE06's gap passes into these energies. Stiff modes rule the phonons' mean energy, so the Huang–Rhys factor is a lower bound. This isn't the light of a transition within Ti's own d or f shells, which wasn't calculated. This hybrid's light, as it's calculated here, wasn't checked against measurement.", "Where Ti has a partly filled d or f shell, its levels are less sure, since its starting structures and spins come from semilocal functionals, and a hybrid too can misplace such a shell."], "on DD-RSH-CAM": ["Our DFT code then relaxed the perfect cell and five of the defect's structures in DD-RSH-CAM, on the same lattice. The perfect cell's atoms hardly moved. The valence-band top is the perfect cell's highest level, moved by DD-RSH-CAM's step from its k-point to the true top, and the gap of 2.2 eV is DD-RSH-CAM's by our DFT code. DD-RSH-CAM's share of exact exchange falls from 100% at short range to 12% at long range, which is the inverse of the crystal's electronic permittivity, and is half way between at 0.4 Å.", "At each structure's end our DFT code searched for a lower electronic state, with the net spin free. The atoms were held in that search, so it can miss a state that is lower only once they have moved. For the states that count it found none more than 0.03 eV lower.", "With r²SCAN, VASP also relaxed the states that are stable or nearly so in a larger supercell, of 128 atoms whose images lie 16.1 Å apart, and corrected them likewise. That changed their energies by +0.01 eV at +1, +0.01 eV at 0 and −0.03 eV at −1. DD-RSH-CAM wasn't run in that cell, and its energies at those charges are given the same changes. Any other charge takes the change of the nearest one that was repeated.", "As the Fermi level rises through the gap, the defect's charge goes from +1 to 0, then −1. (+1/0) lies 0.49 eV above the valence-band top and 1.75 eV below the conduction-band bottom. (0/−1) lies 1.70 eV above the valence-band top and 0.53 eV below the conduction-band bottom.", "Counting from the valence-band top, the study from r²SCAN's energies, in HSE06's gap of 2.1 eV, has (+1/0) at 1.01 eV; (0/−1) at 1.81 eV. That puts (+1/0) 1.08 eV and (0/−1) 0.28 eV below HSE06's conduction-band bottom.", "At a charge of +1, it has 4 As at 2.47 Å, where Al had 4 As at 2.46 Å. At a charge of 0, with one unpaired electron and 93% of the atoms' spin on one Ti, it has 4 As at 2.52 Å, where Al had 4 As at 2.46 Å. At a charge of −1, with two unpaired electrons and 85% of the atoms' spin on one Ti, it has 4 As at 2.56 Å, where Al had 4 As at 2.46 Å.", "In DD-RSH-CAM some of the charge is in a band at a charge of −3, so that state is left out.", "The defect's own relaxation in DD-RSH-CAM gained 0.00 eV at +1, 0.00 eV at 0 and 0.01 eV at −1.", "At a charge of −1 the defect can capture a hole from the valence-band top, which frees 1.70 eV. Of that relaxation, 0.05 eV is the correction for the cell's size, mostly for the ions' polarisation beyond it. The motion and its forces are only those within the cell. By the forces that set off that motion, the phonons' mean energy is 40 meV, and so the Huang–Rhys factor is 4.3. That makes the band 0.19 eV wide at half its height in the cold, and 0.24 eV at 300 K. The two states' parabolas cross 3.4 eV up, which is the classical barrier to capture without light. Any error in DD-RSH-CAM's gap passes into these energies. Stiff modes rule the phonons' mean energy, so the Huang–Rhys factor is a lower bound. This isn't the light of a transition within Ti's own d or f shells, which wasn't calculated. This hybrid's light, as it's calculated here, wasn't checked against measurement.", "Where Ti has a partly filled d or f shell, its levels are less sure, since its starting structures and spins come from semilocal functionals, and a hybrid too can misplace such a shell."]}, "run_times": ["HSE06 single point, with a search for lower states, in our DFT code, 2 runs (54 atoms): 132 to 388 s each on 8 vCPUs (AMD EPYC).", "HSE06 relaxation, with a search for lower states, in our DFT code, 6 runs (54 atoms): 67 to 1,272 s each on 8 vCPUs (AMD EPYC, Intel Xeon).", "HSE06 band edges of the host in our DFT code (2 atoms): 9 s on 16 vCPUs (Intel Xeon).", "DD-RSH-CAM single point, with a search for lower states, in our DFT code, 2 runs (54 atoms): 579 to 1,020 s each on 8 vCPUs (AMD EPYC, Intel Xeon).", "DD-RSH-CAM relaxation, with a search for lower states, in our DFT code, 6 runs (54 atoms): 252 to 1,269 s each on 8 vCPUs (AMD EPYC, Intel Xeon).", "DD-RSH-CAM band edges of the host in our DFT code (2 atoms): 17 s on 16 vCPUs (Intel Xeon).", "HSE06 single point of a reference in our DFT code, 2 runs (1 to 2 atoms): 9 to 21 s each on 8 vCPUs (AMD EPYC).", "r²SCAN single point, with a search for lower states, in our DFT code, 4 runs (54 atoms): 31 to 217 s each on 8 vCPUs (AMD EPYC, Intel Xeon).", "r²SCAN single point of a reference in our DFT code, 2 runs (1 to 2 atoms): 2 to 8 s each on 8 vCPUs (AMD EPYC).", "G₀W₀ of the host in our DFT code (2 atoms): 13 s on 16 vCPUs (Intel Xeon).", "G₀W₀ of a doped supercell in our DFT code (54 atoms): 38 s on 16 vCPUs (AMD EPYC)."]}